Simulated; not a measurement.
{"formula": "ScSbO3", "space_group": "R3m", "property": "relaxed structure and formation energy", "method": {"name": "r²SCAN", "program": "dft", "known_error": "On oxides and halides in our tests, it missed measured formation enthalpies by 0.07 eV per atom and volumes by 1% on average. Its competing phases and elements may have used any of our builds. Put on one zero, their energies agreed within 0.13 meV per atom in nine of ten, but about one magnetic run in fifty ended in another state."}, "notes": ["A learned potential took the relaxation's first steps, and DFT finished it. No distortion of lower symmetry was looked for, except any that an order of spins or orbitals brings, so the crystal may be unstable against one.", "The values with spin–orbit coupling rest on a further run, with no atom moved. All the others leave it out.", "The hull is built from a list of measured and predicted phases of these elements, in the same method. Most of those were relaxed by a learned potential and then loosely by DFT, which in a few left the potential's cell as it was.", "In our tests the cohesive energies of 22 transition metals missed by 0.4 eV per atom on average, and a compound carries its elements' errors in proportion.", "The formation energy is relative to hcp Sc (ferromagnetic in r²SCAN, unlike the real metal; the moments lower that metal by about 40 meV per Sc atom), rhombohedral Sb and O₂ molecules.", "The gap in r²SCAN is typically 20 to 30% too narrow, by our tests."], "values": {"formation_energy_eV_per_atom": -2.565, "energy_above_hull_meV_per_atom": 67, "cohesive_energy_eV_per_atom": 5.58, "band_gap_eV": 3.93, "gap_is_direct": false, "least_direct_gap_eV": 4.02, "density_g_per_cm3": 4.82, "volume_Å3_per_atom": 14.79, "magnetic_order": "none", "formation_energy_with_spin_orbit_eV_per_atom": -2.558, "band_gap_with_spin_orbit_eV": 3.91, "least_direct_gap_with_spin_orbit_eV": 4.0, "dimensions_of_bonding": 3, "is_polar": true, "nearest_neighbours_Å": {"Sb–O": 2.0, "Sc–O": 2.03}, "neighbours": {"Sc": "6 O (3 at 2.03 and 3 at 2.25 Å) [ScO₆ octahedron, uneven bonds, angles 72 to 104°]", "Sb": "3 O at 2.00 Å [SbO₃ trigonal pyramid]", "O": "1 Sb at 2.00 Å and 2 Sc at 2.03 and 2.25 Å"}, "shortest_distances_of_other_pairs_Å": {"Sc–Sb": 2.94}, "lowest_mixture_of_other_formulas": [{"formula": "Sb2O3", "space_group": "Fd-3m", "share_of_atoms": 0.5, "formation_energy_eV_per_atom": -1.406, "structure_is_from": "the Materials Project"}, {"formula": "Sc2O3", "space_group": "Ia-3", "share_of_atoms": 0.5, "formation_energy_eV_per_atom": -3.857, "structure_is_from": "the Materials Project"}], "energy_above_that_mixture_meV_per_atom": 67}, "structure": {"cell": {"a": 5.857, "c": 7.466}, "sites": [["Sc", "3a", 0, 0, 0], ["Sb", "3a", 0, 0, 0.3939], ["O", "9b", 0.182, 0.818, 0.8879]], "relaxed_in": "r²SCAN", "before_relaxation": {"source": "a calculated one from the Alexandria database", "space_group": "R3m", "cell": {"a": 5.893, "c": 7.596}, "sites": [["Sc", "3a", 0, 0, 0], ["Sb", "3a", 0, 0, 0.3922], ["O", "9b", 0.1811, 0.8189, 0.8864]]}}, "notes_on_the_results": {"notes": ["Through its 6 O, Sc shares a face with 1 Sb, and corners with 6 Sc (Sc–O–Sc 157°) and 3 Sb. Through its 3 O, Sb shares a face with 1 Sc, and corners with 3 Sc.", "Another structure of this formula, one built by analogy in space group C2/c, lies 7 meV per atom above the crystal.", "No moments survive from a start with parallel spins.", "The band gap is indirect, from a point near k = (0.35, 0.26, 0.48) to the zone-boundary point k = (0.5, 0, 0.5). At their nearest, the two edges' k-points lie 0.28 Å⁻¹ apart. The least direct gap lies at the zone-boundary point k = (0.5, 0, 0.5). Here k is in the reciprocal axes of the conventional cell."]}, "run_times": {"relaxation_and_ground_state": ["The learned potential PET-MAD, first guess at the structure, which DFT may not use (5 atoms): 13 s on 4 vCPUs (AMD EPYC).", "r²SCAN single point, 3 runs (5 atoms): from 4 s (108 k-points) to 8 s (112 k-points, spin-polarised) on 4 vCPUs (AMD EPYC), summing to 19 s.", "r²SCAN relaxation (5 atoms, 112 k-points, 6 steps): 8 s on 4 vCPUs (AMD EPYC).", "r²SCAN single point with band energies, 3 runs (5 atoms, 112 k-points): from 6 s (bands at 42 k-points) to 7 s (bands at 102 k-points) on 4 vCPUs (AMD EPYC), summing to 19 s.", "r²SCAN+SOC single point with band energies (5 atoms, 108 k-points, bands at 11 k-points): 7 s on 4 vCPUs (AMD EPYC).", "Together these used 4.4 vCPU-minutes."]}}